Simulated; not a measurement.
{"formula": "Sr10Mg5W2Mo3O30", "space_group": "C2/m", "property": "refractive index and optical absorption", "method": {"name": "r²SCAN by independent particles, moved to HSE06's gap, without excitons, local fields, phonons or spin–orbit coupling", "program": "dft", "known_error": "In our tests on 54 crystals with direct gaps over 1.2 eV, it missed the refractive index measured below the gap by 3% on average, while Abbe numbers were about a quarter too high, and absorption near the edge was often only half the measured."}, "notes": ["If p, d or f levels of W form a band edge, spin–orbit coupling mixes them, which can brighten a weak or forbidden transition, though not one that parity forbids.", "The onsets share the error of HSE06's gap. In our tests on 25 oxides of early transition metals to which it gave 2 to 4 eV, HSE06 missed the measured gap, mostly an edge of absorption, by 0.4 eV on average, and was usually too wide.", "The remaining notes are on the crystal's structure and ground state.", "The gap in r²SCAN is typically 20 to 30% too narrow, by our tests."], "values": {"refractive_index_at_long_wavelengths": 2.12, "electronic_permittivity": 4.48, "refractive_index_at_589_nm": 2.19, "birefringence_at_long_wavelengths": 0.006, "birefringence_at_589_nm": 0.005, "abbe_number": 19, "onset_of_direct_absorption_at_1_per_μm_eV": 3.87, "onset_above_band_gap_eV": 0.3, "onset_of_direct_absorption_at_10_per_μm_eV": 4.26, "direct_absorption_at_589_nm_per_μm": 0, "efficiency_of_an_ideal_solar_cell_0.5_μm_thick_by_direct_absorption_percent": 0.2}, "structure": {"cell": {"a": 7.868, "b": 7.964, "c": 20.058, "beta": 101.31}, "sites": [["Sr", "4g", 0, 0.2498, 0], ["Sr", "8j", 0.1004, 0.25, 0.2008], ["Sr", "8j", 0.2001, 0.2501, 0.4002], ["Mg", "2c", 0, 0, 0.5], ["Mg", "4i", 0.2001, 0, 0.8999], ["Mg", "4i", 0.4, 0, 0.3002], ["W", "4i", 0.3001, 0, 0.1002], ["Mo", "2d", 0, 0.5, 0.5], ["Mo", "4i", 0.0998, 0, 0.6998], ["O", "4h", 0, 0.259, 0.5], ["O", "4i", 0.052, 0, 0.0859], ["O", "4i", 0.087, 0, 0.6035], ["O", "4i", 0.1128, 0, 0.796], ["O", "4i", 0.1479, 0, 0.3143], ["O", "4i", 0.2523, 0, 0.486], ["O", "4i", 0.2875, 0, 0.0037], ["O", "4i", 0.3127, 0, 0.1967], ["O", "4i", 0.3476, 0, 0.7137], ["O", "4i", 0.4518, 0, 0.8855], ["O", "4i", 0.4871, 0, 0.4038], ["O", "8j", 0.0999, 0.241, 0.6997], ["O", "8j", 0.1999, 0.2589, 0.8998]], "relaxed_in": "r²SCAN", "starting_structure": "a calculated one from the Materials Project"}, "ground_state": {"method": "r²SCAN", "program": "dft", "energy_above_hull_meV_per_atom": 0, "magnetic_order": "none"}, "notes_on_the_results": {"notes": ["Every transition is moved up by 0.98 eV, which makes the least direct gap 3.57 eV, as in HSE06. That is also its band gap. The calculated cell is nearly 5 copies of a smaller one, whose bands it folds together, so the least direct gap here may be an indirect gap of that smaller cell.", "The transition across r²SCAN's least direct gap, at Γ in this cell's folded zone, is forbidden or nearly so: its Kane energy 2|p|²/m is under 0.01 eV. The first transition at that point whose mean Kane energy is 1 eV or more lies 0.69 eV higher.", "Direct absorption that is under 1 per μm, but can still matter in a thick piece, begins at the least direct gap of 3.57 eV.", "The polarisations' onsets lie close together: their spread, from where one reaches 1 per μm to where all do, is 0.01 eV.", "Up to 11 eV, the mean ε₂, smoothed by 0.1 eV, has peaks of 5.9 at 4.7 eV, 5.3 at 5.6 eV and 5.8 at 9.9 eV.", "The remaining notes are on the crystal's structure and ground state.", "The crystal's relaxation began in space group P-1 with 50 atoms in the primitive cell, and ended within 0.03 Å of the higher symmetry of space group C2/m."]}, "run_times": {"this_property": ["HSE06 single point with band energies (50 atoms, 16 k-points, bands at 6 k-points): 89 s on 32 vCPUs (Intel Xeon).", "r²SCAN single point with independent-particle optics (50 atoms, 32 k-points, 16-point k-mesh for the optics, 413 bands, k·p interpolation between the k-points): 2.0 min on 16 vCPUs (AMD EPYC).", "r²SCAN single point with independent-particle optics (50 atoms, 32 k-points, 1 k-point for the optics, 150 empty bands): 36 s on 16 vCPUs (AMD EPYC).", "Together these used 90 vCPU-minutes."]}}